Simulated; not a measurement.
{"fragment": "CHNH2", "formula": "CH3N", "face": "Rh(111)", "about": "Part of a network of reactions for the thermal atomic layer deposition of Rh on itself. The slab was cut from the crystal at rev-vdW-DF2's lattice (a = 3.811 Å), and is 6.6 Å thick, with its lowest 50% of atoms held. In rev-vdW-DF2's tests of this slab with Cl, CO and an adatom, a finer k-mesh than the energies' moved an energy of adsorption by up to 0.01 eV (0.6%), a wider cell (where the site was the same) by 0.04 eV (2.1%), and more held layers by 0.06 eV (3.0%), where the percentages are of those energies' mean size. The clean slab has no moment in rev-vdW-DF2, but r²SCAN+rVV10 has a magnetic state that is 3 meV an atom lower, which isn't used.", "method": "Plane-wave PAW DFT. rev-vdW-DF2 made the structures and vibrations, from starts that learned potentials proposed, and r²SCAN+rVV10, optB88-vdW and RPBE are single points on those structures. optB88-vdW is close kin to rev-vdW-DF2, so their agreement shows little, and RPBE has no dispersion, so it binds large fragments too weakly. A star marks what is adsorbed. Each fragment is alone in its cell on a clean face, where a film that grows is crowded and rough. Energies are electronic, with no zero-point energy unless they say so. The slab is Rh64, with its lowest 32 atoms held, in a cell of 1.01 nm² by 22.5 Å, with a dipole correction. Its k-mesh is 2×2 shifted for structures and 3×3 shifted for energies, which are extrapolated from a Gaussian smearing of 0.2 eV. Each energy had a search for lower electronic states. rev-vdW-DF2's also tested for a magnet, and the other methods have spin only where it found one. Free molecules and solids were relaxed in rev-vdW-DF2 too, in cells and meshes of their own, and each method has one cutoff for them and the slab. Atoms count as bonded within 1.22 times the sum of their covalent radii plus 0.1 Å, and hollows of different stacking aren't told apart. Wavenumbers are with the slab held still, so by the reduced mass the stretch of a bond to one of its atoms is too low, by up to about half where that atom is much the lighter.", "search": "The learned potential PET-MAD relaxed 40 starts, which were made by docking it at random sites. It then tried 16 changes to the lowest. Another learned potential relaxed 96 more starts. DFT relaxed 3 of the proposed structures.", "known_errors": ["Against 9 binding energies of H, O and small molecules on Ru, Rh and Ir, derived from measurements, the mean absolute error was 0.33 eV (29% of the mean size) in rev-vdW-DF2, 0.49 (43%) in r²SCAN+rVV10, 0.33 (29%) in optB88-vdW and 0.29 (25%) in RPBE. In rev-vdW-DF2, all of them were too strong. RPBE's error is mostly that of NH₃ and two alkanes, which it binds too weakly or not at all. In rev-vdW-DF2, 7 differences between them of over 0.2 eV (0.61 on average) were 25% off, and 100% had the right sign. So rev-vdW-DF2 missed our pass mark (0.2 eV and 25%, with differences under 50% off and 85% right in sign). Trends between faces are barely tested. No measured case had a halogen, a precursor or a large ligand, or was on Mo or a compound.", "A random 75 early fragments were searched again, about three times as hard and from another seed. In rev-vdW-DF2 that found a state over 0.1 eV lower (3% of a mean formation energy) in 6 of them, by at most 0.8 eV. The larger ones among them had had about 50 to 65 starts on PET-MAD, where later ones have 112."], "formation_energy_eV": {"reaction": "CH4(g) + NH3(g) → CHNH2* + 2 H2(g)", "rev-vdW-DF2": 0.53, "r²SCAN+rVV10": 0.56, "optB88-vdW": 0.58, "RPBE": 1.47, "range": "0.94 eV, 120% of their mean size (0.05 eV without RPBE)", "signs": "agree"}, "in_rev-vdW-DF2": {"bonded": "C to 2 Rh; N to 1 Rh", "bonds_to_the_slab_Å": {"C1–Rh(s)": [2.03, 2.03], "N3–Rh(s)": [2.11]}, "own_bonds_Å": {"C1–H2": 1.1, "C1–N3": 1.47, "N3–H4": 1.03, "N3–H5": 1.03}, "bader_charge_e": -0.08, "bader_charges_e": {"C1": 0.06, "H2": 0.05, "N3": -0.97, "H4": 0.39, "H5": 0.39}, "work_function_eV": {"clean": 5.43, "with_it": 4.59}, "d_band_centre_of_the_bonded_atoms_when_clean_eV": -1.77, "largest_move_of_a_slab_atom_Å": 0.12, "wavenumbers_cm-1": "195 217 391 410 542 596 649 908 952 1080 1168 1532 2928 3292 3377", "poses_and_their_eV_above_it_on_the_structures_mesh": [["C to 2 Rh; N to 1 Rh", 0.0], ["C to 1 Rh", 0.37], ["C to 2 Rh", 0.4]], "structure_Å": "C1 0.00 0.00 1.61; H2 0.00 -0.73 2.43; N3 0.00 1.40 2.04; H4 -0.85 1.67 2.56; H5 0.84 1.68 2.56; Rh(s) -1.34 -0.26 0.11; Rh(s) 1.35 -0.26 0.11; Rh(s) 0.00 2.13 0.06"}, "run_times": ["a search for a fragment's poses with the learned potential PET-MAD (69 atoms): 146 s on 16 vCPUs (AMD EPYC).", "relaxations with a learned potential, and not DFT (69 atoms): 11 s on one shared H100.", "rev-vdW-DF2 relaxation of a slab, 4 runs (64 to 69 atoms): 27 to 100 s each on 16 vCPUs (AMD EPYC).", "rev-vdW-DF2 single point on a slab, with a search for lower electronic states, 3 runs (64 to 69 atoms): 21 to 375 s each on 16 vCPUs (AMD EPYC).", "r²SCAN+rVV10 single point on a slab, with a search for lower electronic states, 2 runs (64 to 69 atoms): 103 to 201 s each on 16 vCPUs (AMD EPYC).", "optB88-vdW single point on a slab, with a search for lower electronic states, 2 runs (64 to 69 atoms): 43 to 71 s each on 16 vCPUs (AMD EPYC).", "RPBE single point on a slab, with a search for lower electronic states, 2 runs (64 to 69 atoms): 26 to 55 s each on 16 vCPUs (AMD EPYC).", "rev-vdW-DF2 force constants of an adsorbate by finite differences in the DFT code (69 atoms): 343 s on 16 vCPUs (AMD EPYC)."]}